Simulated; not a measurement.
{"formula": "ReOF4", "space_group": "C2/c", "property": "electric field gradients and quadrupole couplings", "method": {"name": "r²SCAN+rVV10", "program": "dft", "known_error": "In our tests on 74 crystals, none a known magnet or with a U, 83 quadrupole couplings lay typically 10% from the measured ones, but small ones can be far off, and in four salts with nearly degenerate d orbitals Fe's Mössbauer splittings were mostly 1.6 to 3 times too large."}, "notes": ["The gradients are for atoms at rest. Vzz is the tensor's principal value of largest size. A coupling is the size of eQVzz/h, for the isotope's tabulated quadrupole moment Q (Stone, IAEA, INDC(NDS)-0833, 2021). A site's number counts its element's sites in the structure's order. The gradients are calculated with harder PAW data than usual, which can change the gradients at elements other than Re by about a tenth.", "Spin–orbit coupling is left out, which can move the gradients at and beside Re. In our tests it moved some heavy elements' by next to nothing, and Bi's in Bi₂Se₃ by over half.", "The gradients are those of the magnetic state, whose order, uneven filling of the orbitals or slight distortion can give a site a gradient or an asymmetry that the structure's symmetry forbids. Where it makes a site's atoms differ, the largest is given. An NQR line leaves out the hyperfine field of that order, which would split it.", "The remaining notes are on the crystal's structure and ground state.", "Without a U, the gap in r²SCAN+rVV10 of a compound with moments on an open d shell can be several times too narrow.", "With spin–orbit coupling a gap in r²SCAN+rVV10 is usually too narrow, so it needn't be nearer the real one than the gap without.", "The magnetic orders were compared without spin–orbit coupling, which is strong on Re, and can change which is lowest.", "r²SCAN+rVV10 can choose the wrong magnetic order, or give one to a crystal that really has none."], "caution": "Some of these results are doubtful; see the notes after them.", "structure": {"cell": {"a": 18.203, "b": 5.491, "c": 14.286, "beta": 113.59}, "sites": [["Re", "8f", 0.1102, 0.0867, 0.181], ["Re", "8f", 0.136, 0.4126, 0.8921], ["O", "8f", 0.1309, 0.1284, 0.6152], ["O", "8f", 0.1772, 0.375, 0.4782], ["F", "8f", 0.0015, 0.1453, 0.1084], ["F", "8f", 0.0373, 0.3544, 0.8973], ["F", "8f", 0.0794, 0.3862, 0.2739], ["F", "8f", 0.0794, 0.1123, 0.7715], ["F", "8f", 0.1306, 0.3662, 0.1231], ["F", "8f", 0.1724, 0.1302, 0.9676], ["F", "8f", 0.2096, 0.3591, 0.834], ["F", "8f", 0.2051, 0.1409, 0.2941]], "relaxed_in": "r²SCAN+rVV10", "starting_structure": "a measured one from the Crystallography Open Database"}, "values": {"sites": {"Re1": {"Vzz_1e21_V_per_m2": 53.2, "asymmetry": 0.34, "Vzz_axis": "towards a neighbouring O", "isotope": "187Re", "quadrupole_coupling_size_MHz": 2494, "highest_NQR_line_MHz": 732}, "Re2": {"Vzz_1e21_V_per_m2": 52.3, "asymmetry": 0.35, "Vzz_axis": "towards a neighbouring O", "isotope": "187Re", "quadrupole_coupling_size_MHz": 2451, "highest_NQR_line_MHz": 718}, "O1": {"Vzz_1e21_V_per_m2": -3.53, "asymmetry": 0.84, "isotope": "17O", "quadrupole_coupling_size_MHz": 2.19, "highest_NQR_line_MHz": 0.593}, "O2": {"Vzz_1e21_V_per_m2": -3.62, "asymmetry": 0.8, "isotope": "17O", "quadrupole_coupling_size_MHz": 2.24, "highest_NQR_line_MHz": 0.612}, "F1": {"Vzz_1e21_V_per_m2": 12.8, "asymmetry": 0.36}, "F2": {"Vzz_1e21_V_per_m2": 12.7, "asymmetry": 0.33}, "F3": {"Vzz_1e21_V_per_m2": 13.7, "asymmetry": 0.23}, "F4": {"Vzz_1e21_V_per_m2": 13.7, "asymmetry": 0.24}, "F5": {"Vzz_1e21_V_per_m2": 12.6, "asymmetry": 0.47}, "F6": {"Vzz_1e21_V_per_m2": 12.5, "asymmetry": 0.4}, "F7": {"Vzz_1e21_V_per_m2": 12.6, "asymmetry": 0.34}, "F8": {"Vzz_1e21_V_per_m2": 12.6, "asymmetry": 0.36}}}, "ground_state": {"method": "r²SCAN+rVV10", "program": "dft", "energy_above_hull_meV_per_atom": 0, "magnetic_order": "antiferromagnetic", "kind_of_order_is_decided_in_this_method": false}, "notes_on_the_results": {"notes": ["By Löwdin's projections, Re1's d orbitals hold 4.42 electrons, and dxy + dx²−y² − (dxz + dyz)/2 − dz² is +0.28, with z along the axis of Vzz; Re2's d orbitals hold 4.42 electrons, and dxy + dx²−y² − (dxz + dyz)/2 − dz² is +0.28, with z along the axis of Vzz. These counts move charge from anions to cations, so they compare only between sites with like neighbours, and to about 0.03 electron. A positive imbalance makes Vzz more positive, but uneven p orbitals, which aren't counted, often outweigh it.", "Where the asymmetry is near 1, Vzz's sign and axis say little.", "The remaining notes are on the crystal's structure and ground state.", "Its volume ends 8% smaller than in the measured structure from which it began. The calculation leaves out thermal and zero-point expansion.", "The magnetic order is undecided, since the lowest states are too close to rank with confidence.", "The ground state's band edges weren't searched for again with spin–orbit coupling, so its gap with that may be too wide."]}, "run_times": {"this_property": ["r²SCAN+rVV10 single point with electric field gradients (48 atoms, 54 k-points, spin-polarised, 800 eV cutoff): 8.0 min on 16 vCPUs (AMD EPYC).", "r²SCAN+rVV10 single point (48 atoms, 54 k-points, spin-polarised): 2.7 min on 16 vCPUs (AMD EPYC).", "Together these used 2.9 vCPU-hours."]}}